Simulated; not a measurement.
{"formula": "ZnS", "space_group": "P3m1", "property": "elastic stiffness", "method": {"name": "r²SCAN, from the stresses under strains of about 1% with the atoms relaxed, at 0 K", "program": "dft", "known_error": "In our tests of r²SCAN on semiconductors and insulators without moments, the bulk modulus was typically 6% from the measured one (167 crystals), and the shear modulus 4%, mostly too high (57)."}, "notes": ["The constants are the independent ones, in Voigt's notation, with x along a and y in the plane of a and b.", "The first three moduli are a polycrystal's, as Hill's means of Reuss's and Voigt's bounds, and they give the sound speeds and the Debye temperature. The hydrostatic bulk modulus is a single crystal's, in the limit of zero pressure. The minimum conductivity is Cahill's estimate of what vibrations alone would carry in the same solid fully disordered, at high temperature, and isn't the crystal's.", "An elastically stable crystal can still have unstable vibrations.", "The remaining notes are on the crystal's structure and ground state.", "The gap in r²SCAN is typically 20 to 30% too narrow, by our tests."], "values": {"bulk_modulus_GPa": 78.5, "shear_modulus_GPa": 35.7, "young_modulus_GPa": 93.0, "poisson_ratio": 0.3, "elastically_stable": true, "elastic_constants_GPa": {"C11": 130, "C12": 60.0, "C13": 45.1, "C33": 147, "C44": 30.7, "C14": 0.0}, "density_g_per_cm3": 4.13, "hydrostatic_bulk_modulus_GPa": 78.5, "bulk_modulus_bounds_GPa": [78.5, 78.5], "shear_modulus_bounds_GPa": [35.1, 36.3], "universal_anisotropy_index": 0.17, "bulk_over_shear_modulus": 2.2, "young_moduli_along_x_y_z_GPa": [97.2, 97.2, 125], "linear_compressibilities_along_x_y_z_per_TPa": [4.28, 4.28, 4.18], "longitudinal_sound_speed_km_per_s": 5.52, "transverse_sound_speed_km_per_s": 2.94, "mean_sound_speed_km_per_s": 3.28, "debye_temperature_K": 363, "minimum_lattice_thermal_conductivity_W_per_m_K": 0.87}, "measured": ["Measured on ZnS (phase not stated): Debye temperature 306 K (298 K, from elastic constants, from room-temperature elastic constants).", "Measured on ZnS (F-43m): Debye temperature 339 K (calorimetric, low-temperature heat capacity).", "Measured on ZnS (cubic, F-43m): Debye temperature 330 K.", "Measured on ZnS (phase not stated): Poisson's ratio 0.29 (CVD).", "Measured on ZnS (F-43m): Poisson's ratio 0.32 (295 K, Voigt-Reuss-Hill average of measured elastic constants).", "Measured on ZnS (F-43m): Young's modulus 87.6 GPa.", "Measured on ZnS (zinc blende, F-43m): Young's modulus 74.5 GPa.", "Measured on ZnS (phase not stated): Young's modulus 74.5 GPa (FLIR grade).", "Measured on ZnS (phase not stated): bulk modulus 77.1 GPa.", "Measured on ZnS (sphalerite, F-43m): bulk modulus 77.1 GPa (298 K, adiabatic).", "Measured on ZnS (phase not stated): bulk modulus 76.9 GPa.", "Measured on ZnS (phase not stated): density 4.1 g/cm³.", "Measured on ZnS (phase not stated): density 4.09 g/cm³ (300 K).", "Measured on ZnS (wurtzite, P63mc): density 4.075 g/cm³.", "Measured on ZnS (sphalerite, F-43m): longitudinal speed of sound 5.31 km/s (mean value for mineral).", "Measured on ZnS (sphalerite, F-43m): longitudinal speed of sound 5.31 km/s.", "Measured on ZnS (cubic, F-43m): shear modulus 33 GPa (293 K, polycrystal average from single-crystal data).", "Measured on ZnS (cubic, F-43m): shear modulus 31.5 GPa.", "Measured on ZnS (sphalerite, F-43m): shear modulus 32.3 GPa.", "Measured on ZnS (F-43m): transverse speed of sound 2.78 km/s (from the shear modulus and density).", "Measured on ZnS (sphalerite, F-43m): transverse speed of sound 2.56 km/s (mean value for mineral).", "Measured on ZnS (sphalerite, F-43m): transverse speed of sound 2.56 km/s."], "structure": {"cell": {"a": 3.81, "c": 56.043}, "sites": [["Zn", "1a", 0, 0, 0], ["Zn", "1a", 0, 0, 0.1112], ["Zn", "1a", 0, 0, 0.2778], ["Zn", "1a", 0, 0, 0.389], ["Zn", "1a", 0, 0, 0.5555], ["Zn", "1a", 0, 0, 0.7778], ["Zn", "1b", "1/3", "2/3", 0.0556], ["Zn", "1b", "1/3", "2/3", 0.2222], ["Zn", "1b", "1/3", "2/3", 0.4445], ["Zn", "1b", "1/3", "2/3", 0.611], ["Zn", "1b", "1/3", "2/3", 0.7223], ["Zn", "1b", "1/3", "2/3", 0.8889], ["Zn", "1c", "2/3", "1/3", 0.1667], ["Zn", "1c", "2/3", "1/3", 0.3334], ["Zn", "1c", "2/3", "1/3", 0.5], ["Zn", "1c", "2/3", "1/3", 0.6667], ["Zn", "1c", "2/3", "1/3", 0.8333], ["Zn", "1c", "2/3", "1/3", 0.9445], ["S", "1a", 0, 0, 0.0696], ["S", "1a", 0, 0, 0.2361], ["S", "1a", 0, 0, 0.3473], ["S", "1a", 0, 0, 0.5139], ["S", "1a", 0, 0, 0.7361], ["S", "1a", 0, 0, 0.9584], ["S", "1b", "1/3", "2/3", 0.0139], ["S", "1b", "1/3", "2/3", 0.1806], ["S", "1b", "1/3", "2/3", 0.4029], ["S", "1b", "1/3", "2/3", 0.5694], ["S", "1b", "1/3", "2/3", 0.6806], ["S", "1b", "1/3", "2/3", 0.8472], ["S", "1c", "2/3", "1/3", 0.1251], ["S", "1c", "2/3", "1/3", 0.2917], ["S", "1c", "2/3", "1/3", 0.4584], ["S", "1c", "2/3", "1/3", 0.6249], ["S", "1c", "2/3", "1/3", 0.7917], ["S", "1c", "2/3", "1/3", 0.9029]], "relaxed_in": "r²SCAN", "starting_structure": "a calculated one from the Materials Project"}, "ground_state": {"method": "r²SCAN", "program": "dft", "energy_above_hull_meV_per_atom": 0, "magnetic_order": "none"}, "run_times": {"this_property": ["r²SCAN relaxation in a fixed cell for the elastic constants, 5 runs (36 atoms, 64 k-points): from 16 s (1 step) to 2.0 min (4 steps) on 16 vCPUs, summing to 5.8 min."]}}